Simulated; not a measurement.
{"formula": "C13H10Cl2O3", "space_group": "P-1", "property": "electric field gradients and quadrupole couplings", "method": {"name": "r²SCAN+rVV10", "program": "dft", "known_error": "In our tests on 74 crystals, 83 quadrupole couplings of various elements lay typically 10% from the measured ones, and within 25% four times in five, though small ones can be far off."}, "notes": ["The gradients are for atoms at rest. Vzz is the tensor's principal value of largest size. A coupling is the size of eQVzz/h, for the isotope's tabulated quadrupole moment Q (Stone, IAEA, INDC(NDS)-0833, 2021). A site's number counts its element's sites in the structure's order.", "Our tests had no ²H. Where water or a CH₃, NH₃ or NH₄ group turns, a measured coupling is an average, and can be far smaller.", "The remaining notes are on the crystal's structure and ground state.", "In a crystal of molecules, the gap in r²SCAN+rVV10 was typically 35 to 45% narrower than by G₀W₀ in our tests."], "caution": "Some of these results are doubtful; see the notes after them.", "structure": {"cell": {"a": 7.818, "b": 8.374, "c": 9.667, "alpha": 82.06, "beta": 71.33, "gamma": 78.66}, "sites": [["C", "2i", 0.032, 0.225, 0.3858], ["C", "2i", 0.1155, 0.304, 0.0501], ["C", "2i", 0.1133, 0.6615, 0.5075], ["C", "2i", 0.187, 0.312, 0.2921], ["C", "2i", 0.2073, 0.3422, 0.1383], ["C", "2i", 0.1979, 0.3694, 0.9072], ["C", "2i", 0.2517, 0.8436, 0.2822], ["C", "2i", 0.2616, 0.7558, 0.4135], ["C", "2i", 0.3352, 0.4427, 0.9161], ["C", "2i", 0.3791, 0.9422, 0.202], ["C", "2i", 0.4098, 0.7659, 0.4609], ["C", "2i", 0.4605, 0.1366, 0.6163], ["C", "2i", 0.4796, 0.047, 0.744], ["H", "2i", 0.0019, 0.2375, 0.0849], ["H", "2i", 0.0332, 0.8234, 0.6802], ["H", "2i", 0.0483, 0.6199, 0.4373], ["H", "2i", 0.0894, 0.1225, 0.4496], ["H", "2i", 0.1602, 0.3688, 0.8095], ["H", "2i", 0.2416, 0.4429, 0.5222], ["H", "2i", 0.3477, 0.129, 0.5768], ["H", "2i", 0.3654, 0.0105, 0.1018], ["H", "2i", 0.4353, 0.5076, 0.8365], ["H", "2i", 0.4217, 0.6966, 0.5617], ["O", "2i", 0.1823, 0.5267, 0.591], ["O", "2i", 0.2912, 0.3561, 0.3469], ["O", "2i", 0.343, 0.4272, 0.0546], ["Cl", "2i", 0.0694, 0.8395, 0.2169], ["Cl", "2i", 0.3255, 0.9177, 0.8405]], "relaxed_in": "r²SCAN+rVV10", "starting_structure": "a measured one from the Crystallography Open Database"}, "values": {"sites": {"C1": {"Vzz_1e21_V_per_m2": -0.7, "asymmetry": 0.88}, "C2": {"Vzz_1e21_V_per_m2": 2.83, "asymmetry": 0.05}, "C3": {"Vzz_1e21_V_per_m2": 2.98, "asymmetry": 0.58}, "C4": {"Vzz_1e21_V_per_m2": 4.47, "asymmetry": 0.26}, "C5": {"Vzz_1e21_V_per_m2": 3.39, "asymmetry": 0.64}, "C6": {"Vzz_1e21_V_per_m2": 2.11, "asymmetry": 0.44}, "C7": {"Vzz_1e21_V_per_m2": -3.35, "asymmetry": 0.82}, "C8": {"Vzz_1e21_V_per_m2": 2.35, "asymmetry": 0.2}, "C9": {"Vzz_1e21_V_per_m2": -4.0, "asymmetry": 0.3}, "C10": {"Vzz_1e21_V_per_m2": 2.03, "asymmetry": 0.25}, "C11": {"Vzz_1e21_V_per_m2": 3.08, "asymmetry": 0.15}, "C12": {"Vzz_1e21_V_per_m2": 2.45, "asymmetry": 0.26}, "C13": {"Vzz_1e21_V_per_m2": -3.46, "asymmetry": 0.72}, "H1": {"Vzz_1e21_V_per_m2": 2.99, "asymmetry": 0.05, "isotope": "2H", "quadrupole_coupling_size_MHz": 0.206, "highest_NQR_line_MHz": 0.157}, "H2": {"Vzz_1e21_V_per_m2": 2.74, "asymmetry": 0.04, "isotope": "2H", "quadrupole_coupling_size_MHz": 0.189, "highest_NQR_line_MHz": 0.144}, "H3": {"Vzz_1e21_V_per_m2": 2.55, "asymmetry": 0.06, "isotope": "2H", "quadrupole_coupling_size_MHz": 0.176, "highest_NQR_line_MHz": 0.135}, "H4": {"Vzz_1e21_V_per_m2": 2.72, "asymmetry": 0.02, "isotope": "2H", "quadrupole_coupling_size_MHz": 0.188, "highest_NQR_line_MHz": 0.142}, "H5": {"Vzz_1e21_V_per_m2": 2.93, "asymmetry": 0.05, "isotope": "2H", "quadrupole_coupling_size_MHz": 0.203, "highest_NQR_line_MHz": 0.155}, "H6": {"Vzz_1e21_V_per_m2": 3.61, "asymmetry": 0.15, "isotope": "2H", "quadrupole_coupling_size_MHz": 0.249, "highest_NQR_line_MHz": 0.196}, "H7": {"Vzz_1e21_V_per_m2": 2.89, "asymmetry": 0.06, "isotope": "2H", "quadrupole_coupling_size_MHz": 0.2, "highest_NQR_line_MHz": 0.153}, "H8": {"Vzz_1e21_V_per_m2": 2.88, "asymmetry": 0.08, "isotope": "2H", "quadrupole_coupling_size_MHz": 0.199, "highest_NQR_line_MHz": 0.153}, "H9": {"Vzz_1e21_V_per_m2": 2.8, "asymmetry": 0.08, "isotope": "2H", "quadrupole_coupling_size_MHz": 0.194, "highest_NQR_line_MHz": 0.149}, "H10": {"Vzz_1e21_V_per_m2": 2.82, "asymmetry": 0.04, "isotope": "2H", "quadrupole_coupling_size_MHz": 0.195, "highest_NQR_line_MHz": 0.149}, "O1": {"Vzz_1e21_V_per_m2": -16.6, "asymmetry": 0.94, "isotope": "17O", "quadrupole_coupling_size_MHz": 10.3, "highest_NQR_line_MHz": 2.74}, "O2": {"Vzz_1e21_V_per_m2": -16.4, "asymmetry": 0.01, "isotope": "17O", "quadrupole_coupling_size_MHz": 10.2, "highest_NQR_line_MHz": 3.05}, "O3": {"Vzz_1e21_V_per_m2": 13.3, "asymmetry": 0.01, "isotope": "17O", "quadrupole_coupling_size_MHz": 8.23, "highest_NQR_line_MHz": 2.47}, "Cl1": {"Vzz_1e21_V_per_m2": 34.7, "asymmetry": 0.14, "Vzz_axis": "towards a neighbouring C", "isotope": "35Cl", "quadrupole_coupling_size_MHz": 68.6, "highest_NQR_line_MHz": 34.4}, "Cl2": {"Vzz_1e21_V_per_m2": 35.1, "asymmetry": 0.11, "Vzz_axis": "towards a neighbouring C", "isotope": "35Cl", "quadrupole_coupling_size_MHz": 69.3, "highest_NQR_line_MHz": 34.7}}}, "ground_state": {"method": "r²SCAN+rVV10", "program": "dft", "energy_above_hull_meV_per_atom": 273, "magnetic_order": "none"}, "notes_on_the_results": {"notes": ["By Löwdin's projections, Cl1's p orbital along the axis of Vzz holds 1.28 electrons, and the two across it 1.93 each on average; Cl2's p orbital along the axis of Vzz holds 1.28 electrons, and the two across it 1.94 each on average. These counts move charge from anions to cations, so they compare only between sites with like neighbours, and to about 0.03 electron. In our tests such counts followed large changes of a gradient, but not always those of about 10%.", "Where the asymmetry is near 1, Vzz's sign and axis say little.", "The remaining notes are on the crystal's structure and ground state.", "Its volume ends 8% smaller than in the measured structure from which it began. The calculation leaves out thermal and zero-point expansion."]}, "run_times": {"this_property": ["r²SCAN+rVV10 single point with electric field gradients (56 atoms, 80 k-points): 32 s on 16 vCPUs (Intel Xeon).", "r²SCAN+rVV10 single point (56 atoms, 80 k-points): 24 s on 16 vCPUs (AMD EPYC).", "Together these used 15 vCPU-minutes."]}}